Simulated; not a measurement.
{"formula": "CdTiGeO5", "space_group": "C2/c", "property": "Bader charges", "method": {"name": "r²SCAN, with Bader's analysis of the density", "program": "our DFT code", "known_error": "In our tests on over 100 crystals, our DFT code's and VASP's mean charges of an element differed by 0.01 e in the median, and by about 0.3 e at most, in perchlorates, where our DFT code's match a calculation with all the electrons."}, "notes": ["Sites are numbered by element in the order of the structure's list, and are given only where an element's atoms differ by 0.05 e or more.", "A Bader charge is not an oxidation state: in a salt it's usually smaller, and in an alloy it also counts how the atoms share the space.", "Our own script averages the atoms' charges, and gives any maximum of the density on a bond between two like atoms of a non-metal or metalloid to those atoms.", "The remaining notes are on the crystal's structure and ground state.", "The gap in r²SCAN is typically 20 to 30% too narrow, by our tests."], "structure": {"cell": {"a": 6.611, "b": 8.825, "c": 7.161, "beta": 113.85}, "sites": [["Cd", "4e", 0, 0.3263, 0.25], ["Ti", "4a", 0, 0, 0], ["Ge", "4e", 0, 0.6806, 0.25], ["O", "4e", 0, 0.0706, 0.25], ["O", "8f", 0.1113, 0.2074, 0.6129], ["O", "8f", 0.1884, 0.4443, 0.9228]], "relaxed_in": "r²SCAN", "starting_structure": "a calculated one from the Alexandria database"}, "values": {"mean_charges_e": {"Cd": 1.41, "Ti": 2.4, "Ge": 2.47, "O": -1.26}, "charges_of_unlike_sites_e": {"O1": -1.17, "O2": -1.28, "O3": -1.28}, "mean_basin_volumes_Å3": {"Cd": 14.7, "Ti": 6.8, "Ge": 7.7, "O": 13.3}}, "ground_state": {"method": "r²SCAN", "program": "our DFT code", "energy_above_hull_meV_per_atom": 16, "magnetic_order": "none"}, "run_times": {"this_property": ["Our DFT code, r²SCAN single point with Bader charges (16 atoms, 245 k-points): 10 s on 16 vCPUs (AMD EPYC)."]}}